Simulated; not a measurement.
{"formula": "Bi6O8S", "space_group": "R-3", "property": "thermal expansion", "method": {"name": "the quasi-harmonic approximation to first order (Grüneisen's relation), by finite displacements in r²SCAN", "program": "The DFT code for the forces and stresses, with our own scripts for the phonons and their sums", "known_error": "In our test of r²SCAN on 31 insulators without moments, mostly simple and all bonded in three dimensions, which left out unsettled results, the mean coefficient near 300 K was typically 9% from the measured one, and nine in ten were within 20%."}, "notes": ["Wavevectors q are in the reciprocal axes of the conventional cell.", "The vibrations are calculated without spin–orbit coupling, which can shift them with such heavy atoms.", "The remaining notes are on the crystal's structure and ground state.", "With spin–orbit coupling a gap in r²SCAN is usually too narrow, so it needn't be nearer the real one than the gap without."], "caution": "Some of these results are doubtful; see the notes after them.", "structure": {"cell": {"a": 6.885, "c": 20.487}, "sites": [["Bi", "18f", 0.0004, 0.3203, 0.428], ["O", "6c", 0, 0, 0.404], ["O", "18f", 0.0529, 0.6417, 0.8002], ["S", "3a", 0, 0, 0]], "relaxed_in": "r²SCAN", "starting_structure": "a calculated one from the Alexandria database"}, "values": {"mean_linear_expansion_at_300_K_1e-6_per_K": null}, "ground_state": {"method": "r²SCAN", "program": "dft", "energy_above_hull_meV_per_atom": 26, "magnetic_order": "none"}, "notes_on_the_results": {"notes": ["The expansion isn't settled, since at the wavevectors that were sampled some modes change so steeply with strain that by 300 K the terms which this first-order theory leaves out are large. The mode most at fault lies at 35 cm⁻¹, with 79% of its kinetic energy on Bi, and has a Grüneisen parameter of −11.8. Taken at face value it gives a mean linear coefficient of −6.6 × 10⁻⁶/K. The numbers that follow may be far off, and aren't counted as results. The phonons are frozen waves at one special wavevector, in a supercell of 30 atoms, with the crystal pulled and pushed by up to 0.8%. The wavevectors were chosen from the lattice alone, since none of the learned potentials could guide the choice.", "At 300 K the mean linear coefficient is −6.6 × 10⁻⁶/K: −16.2 across c and 12.8 along c. The mean coefficient is −8.2 at 100 K, −6.5 at 200 K, −6.7 at 400 K, −6.8 at 500 K, −6.9 at 700 K and −7.0 at 1000 K, and averages −6.9 from 300 to 1000 K. By 1300 K its length along an axis has changed by over 1.7%, beyond which this first-order theory isn't trusted. At face value, and if the crystal stays solid, it gives −7.0 at 1300 K. The modes and the stiffness are kept as at 0 K, so above 300 K a real crystal's coefficient usually rises further than these do.", "At 300 K the coefficient is the mean Grüneisen parameter, −0.19, times the heat capacity, 1.90 J/(K cm³), over three times the bulk modulus, 18.1 GPa by Reuss's bound, all at the volume that zero-point motion gives at 0 K. The first two multiply to the thermal pressure coefficient, by which the pressure rises at fixed volume: −0.36 MPa/K. The full quasi-harmonic approximation, which lets the crystal soften as it swells, gives −16.8 × 10⁻⁶/K, which differs by over 15%, and so isn't counted as a result. In our test on alkali halides it was 30 to 60% above measurement in PBEsol, and 10 to 25% in r²SCAN, while the first-order value was within 10% in both. Here the full approximation takes each frequency as a straight line in the strain. In our test on seven cubic crystals, a fifth to a third of its rise over the first-order value came from that simplification.", "The lowest third of the modes, at 67 cm⁻¹ on average and with 81% of their kinetic energy on Bi, have a Grüneisen parameter of −0.99, and add −13.3 × 10⁻⁶/K to the mean coefficient. For the middle third (199 cm⁻¹, 52% on O) those are 0.65 and 8.1, and for the highest (478 cm⁻¹, 97% on O) −0.16 and −1.4. Each parameter may be off by 0.4 or more.", "Modes with a negative Grüneisen parameter, which stiffen as the crystal swells, take 22.1 × 10⁻⁶/K from the mean coefficient, which is more than the rest adds. They lie at 80 cm⁻¹ on average, with 72% of their kinetic energy on Bi.", "If the cell were held, the thermal pressure would grow by −0.80 across c and 0.51 along c, in MPa/K. The compliances that turn that into strain, at the volume of 0 K, are S₁₁ + S₁₂ = 19.5, S₁₃ = −1.24 and S₃₃ = 21.1 per TPa.", "Zero-point motion changes the static crystal's volume by −0.02%, and warming to 300 K by a further −0.68%, which makes 18.56 Å³ per atom. That takes the bulk modulus from the static crystal's 18.2 GPa to 17.9. The heat capacity at 300 K is 21.4 J/(K·mol of atoms) at constant volume, and 21.4 at constant pressure.", "The calculated modes' frequencies follow, in cm⁻¹ at the volume of 0 K, with each one's Grüneisen parameter under an even pressure in brackets. At q = (1/2, 0, 1/2): 27 (−7.51), 35 (−12), 37 (−0.49), 44 (0.78), 50 (1.75), 53 (1.55), 55 (−0.04), 61 (−0.90), 65 (−0.82), 70 (−0.42), 78 (0.63), 92 (0.19), 98 (2.08), 113 (0.26), 122 (0.09), 127 (0.47), 129 (0.67), 137 (0.45), 137 (1.91), 145 (0.59), 172 (0.82), 178 (0.72), 185 (0.15), 191 (1.17), 209 (0.97), 250 (0.47), 254 (1.02), 261 (0.27), 283 (0.72), 327 (−0.95), 347 (0.26), 368 (−0.06), 376 (−0.17), 387 (−0.02), 397 (−0.29), 450 (0.01), 452 (0.00), 453 (0.03), 475 (−0.44), 515 (−0.43), 552 (−0.16), 555 (−0.33), 600 (−0.37), 616 (−0.27), 620 (−0.42).", "In DFT the crystal has no imaginary mode at the wavevectors that were calculated for these numbers, at the volume that it has at rest. But in the learned potentials PET-OMAD, PET-MAD and PET-OMat, which relax the structure in place of DFT, the crystal doesn't keep its structure in PET-OMAD and PET-OMat, and has an imaginary mode of 15i cm⁻¹ at rest or under a slight strain in PET-MAD. None of the distortions that DFT tried, which a separate search in learned potentials chose and which were frozen in with nothing relaxed, lowers its energy by as much as 0.3 meV per atom. If it has a very soft mode after all, so few wavevectors miss what that adds. Left out are defects, melting and other changes of phase, and any anharmonicity beyond the modes' shift with strain.", "A separate calculation of its harmonic spectrum, by frozen waves, found no imaginary mode at its own wavevectors.", "The remaining notes are on the crystal's structure and ground state.", "The crystal's relaxation moved far from the starting structure.", "Without spin–orbit coupling, a wide gap in r²SCAN of an oxide of Bi is typically within about 10% of the measured edge of absorption."]}, "run_times": {"this_property": ["The learned potential PET-OMAD, relaxation (15 atoms): 11 s on 4 vCPUs (AMD EPYC).", "The learned potential PET-MAD, relaxation, and quasi-harmonic phonons in supercells (15-atom unit cell): 2.6 min on 4 vCPUs (AMD EPYC).", "The learned potential PET-OMat, relaxation (15 atoms): 14 s on 4 vCPUs (AMD EPYC).", "The learned potential PET-MAD, search for soft phonons and shears in small supercells, with nothing relaxed (15-atom unit cell, 4 irreducible q-points): 35 s on 4 vCPUs (AMD EPYC).", "The learned potential PET-OMat, search for soft phonons and shears in small supercells, with nothing relaxed (15-atom unit cell, 4 irreducible q-points): 28 s on 4 vCPUs (AMD EPYC).", "r²SCAN single point, 2 runs (30 atoms): 19 s (72 k-points) and 20 s (80 k-points) on 16 vCPUs (AMD EPYC).", "r²SCAN single point, 99 runs: from 13 s (15 atoms, 196 k-points) to 42 s (30 atoms, 48 k-points) on 16 vCPUs, summing to 48 min.", "r²SCAN single point, 24 runs (15 atoms, 98 k-points): 10 to 20 s each on 4 vCPUs (AMD EPYC), summing to 5.8 min.", "Together these used 14 vCPU-hours."]}}